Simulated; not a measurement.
{"formula": "LaRuGe2Si", "space_group": "I4mm", "property": "optical response and colour of a metal", "method": {"name": "r²SCAN", "program": "dft", "known_error": "In our tests on 21 metals, its reflectance near 633 nm missed the measured one by 4 percentage points in the median, but by 19 to 28 in copper, TiN and AuAl₂, and in an earlier test by 38 in VN."}, "notes": ["The spectrum is that of independent particles, without local fields or spin–orbit coupling. The free electrons' damping isn't calculated, but taken as 0.1 eV. The transitions between bands are smeared by 0.1 eV, and their lifetimes, which would smooth peaks and dips, are left out.", "A reflectance is a flat surface's at normal incidence, and the colour is that of its mirror reflection in daylight. They and ε are means over polarisations. The film is free-standing and has that mean ε, and the sunlight is AM1.5G. The sphere is far smaller than the wavelength, and a value for a range is a mean over photon energy.", "r²SCAN misplaces the f levels of La, so the transitions from or to them are unreliable.", "The lowest plasmon is taken as the first energy at which ε₁ rises through zero with an ε₂ under 2, or under 5 if that zero is sharp. The strongest peak of energy loss can lie far higher. Over 8 eV ε₁ often grazes zero, so the plasmon can be many eV wide, and another zero could have counted. Its energy hasn't been tested against measurement."], "structure": {"cell": {"a": 4.405, "c": 9.967}, "sites": [["La", "2a", 0, 0, 0], ["Ru", "2a", 0, 0, 0.3471], ["Ge", "4b", 0, 0.5, 0.2394], ["Si", "2a", 0, 0, 0.577]], "relaxed_in": "r²SCAN", "starting_structure": "a calculated one from the Open Quantum Materials Database"}, "values": {"unscreened_plasma_energy_of_free_electrons_eV": 4.2, "least_unscreened_plasma_energy_over_polarisations_eV": 3.72, "polarisation_of_plasmon_and_onset": "along c", "lowest_plasmon_eV": 15.43, "interband_onset_eV": null, "reflectance_percent": {"450 nm": 48, "550 nm": 55, "633 nm": 58, "650 nm": 58}, "permittivity_at_633_nm": {"ε1": -0.25, "ε2": 26}, "interband_ε2": {"0.5 eV": 14, "0.75 eV": 18, "1 eV": 32, "1.25 eV": 27, "1.5 eV": 33, "2 eV": 24, "3 eV": 15, "5 eV": 9.9}, "plasmonic_quality_−ε1/ε2_at_633_nm": 0.01, "colour_CIELAB": {"L*": 79, "a*": 0, "b*": 7, "C*": 7}, "sunlight_absorbed_by_an_opaque_piece_percent": 44, "daylight_through_a_10_nm_film_percent": 21, "width_of_hyperbolic_range_eV": 0.0, "absorption_of_a_small_sphere_in_water_um2_per_um3": {"400 to 700 nm": 14, "700 to 1350 nm": 4.3}, "mean_interband_ε2_from_800_to_2500_nm": 26}, "ground_state": {"method": "r²SCAN", "program": "dft", "energy_above_hull_meV_per_atom": 66, "magnetic_order": "none"}, "notes_on_the_results": {"notes": ["The free electrons' plasma energy is 4.20 eV (3.7 across c and 5.0 along c). The plasmon is given for light polarised along c, where the crystal conducts best. That polarisation's ε₁ first rises through zero at 0.78 eV, but with an ε₂ of 31 that is too damped to count as a plasmon. The lowest zero that is sharp, or has little loss, is the plasmon at 15.43 eV.", "Up to 8 eV, the mean ε₂ of the transitions between bands has a local peak of 34 at 1.4 eV. For light polarised along c, the ε₂ of the transitions between bands is already over 1 at 0.3 eV, the lowest energy that is looked at, so no onset is given. A clear window, in which it stays under 1 just above the plasmon, is looked for only where the plasmon lies under 5 eV.", "At 633 nm, by axis, ε is −3.9 + 28i across c and 7.0 + 20i along c. Depending on the polarisation, it reflects 62% across c and 49% along c, a contrast of 12 points by the unrounded values.", "The absorption of a small sphere of it in water has no strong, clear peak between 0.5 and 5 eV, but rises to 51 μm² per μm³ by 5 eV. The sphere's plasmon needs ε₁ near −3.5 and a small ε₂.", "From 0.97 eV to 1.60 eV, ε₁ is negative for one polarisation and positive for another, and that is the widest of several such stretches. But to count as hyperbolic it has to be larger in size than ε₂ in both, and no such range is 0.05 eV wide. Within that stretch it comes nearest at 1.44 eV, where ε is 19 + 42i across c and −8.3 + 19i along c."]}, "run_times": {"this_property": ["r²SCAN single point with independent-particle optics (5 atoms, 600 k-points, 77 bands, k·p interpolation between the k-points): 42 s on 4 vCPUs (AMD EPYC)."]}}